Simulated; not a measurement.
{"formula": "NiIr3", "space_group": "Pmmm", "property": "magnetic moments under pressure", "method": {"name": "r²SCAN, from cells of slightly less and more volume with the shape and atoms relaxed, at 0 K", "program": "dft", "known_error": "In our tests of r²SCAN on three strongly magnetic metals, the net moment's fall with pressure was within 12% of the measured one in two of them, but three times too small in YFe₂, and in 29 crystals whose d ln m/d ln V was 1 or more, another meta-GGA found no magnetic order in half, and typically differed by a factor of two in the rest."}, "notes": ["The values leave out spin–orbit coupling."], "caution": "The crystal's structure or ground state is in some doubt; see the notes after the results.", "structure": {"cell": {"a": 2.698, "b": 3.738, "c": 5.311}, "sites": [["Ni", "1a", 0, 0, 0], ["Ir", "1c", 0, 0, 0.5], ["Ir", "2t", 0.5, 0.5, 0.2435]], "relaxed_in": "r²SCAN", "starting_structure": "a calculated one from the Alexandria database"}, "values": {"log_moment_slope_with_log_volume": 10.1, "hydrostatic_bulk_modulus_GPa": 328}, "ground_state": {"method": "r²SCAN", "program": "dft", "energy_above_hull_meV_per_atom": 25, "magnetic_order": "antiferromagnetic"}, "notes_on_the_results": {"notes": ["With 2% less and more volume (steps of 0.02 in ln V), and the shape and atoms relaxed, in the same magnetic order, the pressure changes by +6.90 and −6.23 GPa, which is a bulk modulus of 328 GPa. Each 1% of volume changes a by 0.32%, b by 0.35% and c by 0.33%.", "The integral of the spin density's size, which is 0.19 μB per atom, changes by −21.99% when squeezed and by +18.24% when stretched, so d ln m/d ln V is 10.06.", "The remaining notes are on the crystal's structure and ground state.", "Another structure of this formula, one from the Materials Project in space group I4/mmm, lies 6 meV per atom below the crystal.", "DFT often gives a metal weak moments that the real one lacks, so this one's may not be real."]}, "run_times": {"this_property": ["r²SCAN relaxation in a fixed cell, 6 runs (8 atoms, 840 k-points, spin-polarised): from 18 s (2 steps) to 31 s (3 steps) on 16 vCPUs (AMD EPYC), summing to 2.4 min."]}}